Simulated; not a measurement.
{"formula": "FeNF2", "space_group": "C2/m", "property": "relaxed structure and formation energy", "method": {"name": "r²SCAN+U+rVV10 (U = 2.5 eV on Fe)", "program": "dft", "known_error": "On oxides and halides with a U in our tests, it missed measured formation enthalpies by 0.03 eV per atom and volumes by 2% on average; but in 131 F-rich crystals, r²SCAN+rVV10, mostly without a U, made every volume smaller than the measured one, by 6% on average. Its competing phases and elements may have used any of our builds. Put on one zero, their energies agreed within 0.13 meV per atom in nine of ten, but about one magnetic run in fifty ended in another state."}, "notes": ["A learned potential took the relaxation's first steps, and DFT finished it. No distortion of lower symmetry was looked for, except any that an order of spins or orbitals brings, so the crystal may be unstable against one.", "The hull is built from a list of measured and predicted phases of these elements, in the same method. Most of those were relaxed by a learned potential and then loosely by DFT, which in a few left the potential's cell as it was.", "The energies of the metals with a U, and of O₂, F₂ and Cl₂, each have a shift that is fitted to measured formation enthalpies.", "In our tests on fluorides of Cr and Co, the method favoured the metal's higher valence by about 0.2 eV per metal atom, which bears on the energy above the hull.", "A label such as F1 counts that element's sites, in the structure's order.", "The formation energy is relative to Fe's fitted energy, N₂ molecules and F₂'s fitted energy.", "In our tests on five chlorides and bromides, the gap in r²SCAN with a U was up to 1.5 eV too narrow. We have tested no fluoride, whose gap may be several eV too narrow.", "r²SCAN+U+rVV10 can choose the wrong magnetic order, or give one to a crystal that really has none."], "caution": "Some of these results are doubtful; see the notes after them.", "structure": {"cell": {"a": 14.122, "b": 3.335, "c": 5.456, "beta": 91.78}, "sites": [["Fe", "4i", 0.2478, 0, 0.2506], ["N", "4i", 0.0101, 0, 0.0976], ["F", "4i", 0.1842, 0, 0.5742], ["F", "4i", 0.3163, 0, 0.9323]], "relaxed_in": "r²SCAN+U+rVV10 (U = 2.5 eV on Fe)", "before_relaxation": {"source": "a calculated one from the Alexandria database", "space_group": "P-1", "cell": {"a": 3.363, "b": 5.585, "c": 8.544, "alpha": 108.48, "beta": 99.48, "gamma": 90.03}, "sites": [["Fe", "2i", 0.2489, 0.2485, 0.497], ["N", "2i", 0.4806, 0.3951, 0.9809], ["F", "2i", 0.2013, 0.8639, 0.3829], ["F", "2i", 0.2992, 0.6327, 0.6189]]}}, "values": {"formation_energy_eV_per_atom": -1.804, "energy_above_hull_meV_per_atom": 99, "band_gap_eV": 3.34, "gap_is_direct": false, "least_direct_gap_eV": 3.41, "density_g_per_cm3": 2.79, "volume_Å3_per_atom": 16.05, "magnetic_order": "ferromagnetic", "kind_of_order_is_decided_in_this_method": false, "net_moment_μB_per_formula_unit": 4.0, "dimensions_of_bonding": 2, "is_polar": false, "nearest_neighbours_Å": {"N–N": 1.09, "Fe–F": 2.01}, "neighbours": {"Fe": "6 F (2 at 2.01, 2 at 2.13 and 2 at 2.14 Å) [FeF₆ octahedron, angles 77 to 103°]", "N": "1 N at 1.09 Å", "F1": "3 Fe (1 at 2.01 and 2 at 2.14 Å)", "F2": "3 Fe (1 at 2.01 and 2 at 2.13 Å)"}, "shortest_distances_of_other_pairs_Å": {"Fe–Fe": 3.19}, "lowest_mixture_of_other_formulas": [{"formula": "FeF2", "space_group": "P4_2/mnm", "share_of_atoms": 0.75, "formation_energy_eV_per_atom": -2.537, "structure_is_from": "the Materials Project"}, {"formula": "N2", "share_of_atoms": 0.25}], "energy_above_that_mixture_meV_per_atom": 99}, "notes_on_the_results": {"notes": ["The crystal's relaxation moved far from the starting structure.", "The crystal's relaxation began in space group P-1 with 8 atoms in the primitive cell, and ended within 0.03 Å of the higher symmetry of space group C2/m.", "Through its 6 F, Fe shares edges with 6 Fe. That count leaves out N.", "The strongest bonds, judged by their lengths, form layers and separate N₂ groups, and the shortest contact between those is N–F at 2.97 Å.", "No other structure of this formula was found to lie lower.", "The magnetic order is undecided, since the lowest states are too close to rank with confidence.", "Occupations of the d shells' natural orbitals, out of 1 for each spin, with U = 2.5 eV on Fe: Fe, majority 1.00 × 4, 0.99 and minority 0.99, 0.10, 0.06, 0.03, 0.02.", "The electrons with a U may settle in several states, and this is the lowest that a search found in this cell.", "The band gap is indirect, from a point near k = (1, 0.2, 0) to the zone-boundary point k = (0.5, 0.5, −0.5). Both edges of the gap belong to the minority spin. The least direct gap within one spin lies at a point near k = (0.92, 0.19, 0). Here k is in the reciprocal axes of the conventional cell."]}, "run_times": {"relaxation_and_ground_state": ["The learned potential PET-OMat, first guess at the structure, which DFT may not use (8 atoms): 10 s on 4 vCPUs (AMD EPYC).", "r²SCAN+U+rVV10 single point, 14 runs (8 atoms): from 7 s (84 k-points, light settings) to 21 s (84 k-points, spin-polarised, light settings) on 4 vCPUs (AMD EPYC), summing to 3.3 min.", "r²SCAN+U+rVV10 single point, 19 runs (spin-polarised, light settings): from 5 s (16 atoms, 42 k-points) to 31 s (8 atoms, 240 k-points) on 16 vCPUs, summing to 3.9 min.", "r²SCAN+U+rVV10 search for the lowest filling of the orbitals, 2 runs (8 atoms, 20 k-points, spin-polarised, light settings): 18 to 85 s each on 4 vCPUs (AMD EPYC).", "r²SCAN+U+rVV10 relaxation, 11 runs (spin-polarised): from 9 s (8 atoms, 84 k-points, 2 steps) to 60 s (32 atoms, 96 k-points, 2 steps) on 16 vCPUs (AMD EPYC), summing to 5.3 min.", "r²SCAN+U+rVV10 single point with band energies, 2 runs (8 atoms, 384 k-points, spin-polarised): 15 s (bands at 30 k-points) and 18 s (bands at 197 k-points) on 16 vCPUs (AMD EPYC).", "Together these used 3.0 vCPU-hours."]}}